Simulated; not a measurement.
{"formula": "Ti3NiBi", "space_group": "P2_1/m", "property": "electric field gradients and quadrupole couplings", "method": {"name": "r²SCAN", "program": "our DFT code", "known_error": "In our tests on 74 crystals, none a known magnet or with a U, 83 quadrupole couplings lay typically 10% from the measured ones, but small ones can be far off, and in four salts with nearly degenerate d orbitals Fe's Mössbauer splittings were mostly 1.6 to 3 times too large."}, "notes": ["The gradients are for atoms at rest. Vzz is the tensor's principal value of largest size. A coupling is the size of eQVzz/h, for the isotope's tabulated quadrupole moment Q (Stone, IAEA, INDC(NDS)-0833, 2021, and for Bi arXiv:2503.19488). A site's number counts its element's sites in the structure's order. The gradients are calculated with harder PAW data than usual, which can change the gradients at elements other than Bi by about a tenth.", "Spin–orbit coupling is left out, which can move the gradients at and beside Bi. In our tests it moved some heavy elements' by next to nothing, and Bi's in Bi₂Se₃ by over half.", "The gradient at Ni is less sure than the known error says. In our repeats of gradients over 0.3 × 10²¹ V/m² that passed our other checks, our DFT code's and VASP's sizes differed by over a quarter at 17 of 48 sites of Ni and 12 of 44 of Ir, against 4% of all others.", "The gradients are those of the magnetic state, whose order, uneven filling of the orbitals or slight distortion can give a site a gradient or an asymmetry that the structure's symmetry forbids. Where it makes a site's atoms differ, the largest is given. An NQR line leaves out the hyperfine field of that order, which would split it.", "The remaining notes are on the crystal's structure and ground state.", "r²SCAN can give a metal moments that are too large, or that the real one lacks, and can choose the wrong order."], "caution": "Some of these results are doubtful; see the notes after them.", "values": {"sites": {"Ti1": {"Vzz_1e21_V_per_m2": -3.57, "asymmetry": 0.99, "isotope": "49Ti", "quadrupole_coupling_size_MHz": 21.3, "highest_NQR_line_MHz": 4.09}, "Ti2": {"Vzz_1e21_V_per_m2": -0.87, "asymmetry": 0.11, "isotope": "49Ti", "quadrupole_coupling_size_MHz": 5.22, "highest_NQR_line_MHz": 1.12}, "Ti3": {"Vzz_1e21_V_per_m2": -3.74, "asymmetry": 0.32, "isotope": "49Ti", "quadrupole_coupling_size_MHz": 22.4, "highest_NQR_line_MHz": 4.74}, "Ni": {"Vzz_1e21_V_per_m2": 4.43, "asymmetry": 0.45, "isotope": "61Ni", "quadrupole_coupling_size_MHz": 17.4, "highest_NQR_line_MHz": 8.97}, "Bi": {"Vzz_1e21_V_per_m2": 16.5, "asymmetry": 0.43, "Vzz_axis": "at 86° to its shortest bond (to Ti)", "isotope": "209Bi", "quadrupole_coupling_size_MHz": 169, "highest_NQR_line_MHz": 27.7}}}, "structure": {"cell": {"a": 7.012, "b": 3.775, "c": 7.309, "beta": 111.66}, "sites": [["Ti", "2e", 0.0027, 0.25, 0.3202], ["Ti", "2e", 0.2948, 0.25, 0.1114], ["Ti", "2e", 0.6639, 0.25, 0.5597], ["Ni", "2e", 0.9207, 0.25, 0.8999], ["Bi", "2e", 0.3393, 0.25, 0.7338]], "relaxed_in": "r²SCAN", "starting_structure": "a calculated one from the Alexandria database"}, "ground_state": {"method": "r²SCAN", "program": "our DFT code", "energy_above_hull_meV_per_atom": 69, "magnetic_order": "antiferromagnetic"}, "notes_on_the_results": {"notes": ["By Löwdin's projections, Bi's p orbital along the axis of Vzz holds 1.30 electrons, and the two across it 1.32 each on average. These counts move charge from anions to cations, so they compare only between sites with like neighbours, and to about 0.03 electron. In our tests an imbalance of under 0.2 electron followed the gradient poorly.", "At Ti1, Ti2, Ti3 and Ni, a coarser mesh of k-points may change the gradient by up to a quarter, or by 0.04 × 10²¹ V/m² where it is small.", "Where the asymmetry is near 1, Vzz's sign and axis say little."]}, "run_times": {"this_property": ["Our DFT code, r²SCAN single point with electric field gradients, 2 runs (20 atoms, spin-polarised, 800 eV cutoff): 15 min (252 k-points) and 28 min (560 k-points) on 16 vCPUs.", "Our DFT code, r²SCAN single point (20 atoms, 252 k-points, spin-polarised): 2.2 min on 16 vCPUs (Intel Xeon).", "Together these used 12 vCPU-hours."]}}